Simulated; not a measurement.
{"formula": "Mg2AuGa3", "space_group": "Pmm2", "property": "plasma frequency and Fermi velocity", "method": {"name": "r²SCAN", "program": "The DFT code and BoltzTraP2 26.3.1", "known_error": "In our tests on 28 metals, its plasma frequencies missed the measured ones by 13% in the median and were mostly too high, most of all in the magnets Fe and FeSn, at 1.7 and 2.6 times the measured."}, "notes": ["BoltzTraP2 interpolated the bands from 2079 irreducible k-points. The sums over the Fermi surface are at 300 K, without spin–orbit coupling. The plasma frequency is Drude's, unscreened. All electrons are taken to have one mean free path λ, which isn't calculated. Correlations that make electrons heavier are left out."], "values": {"plasma_frequency_eV": 7.26, "rms_fermi_velocity_1e5_m_per_s": 11.8, "resistivity_times_mean_free_path_1e-16_ohm_m2": 11.6, "lowest_plasma_frequency_eV": 5.25, "highest_plasma_frequency_eV": 9.33, "resistivity_times_mean_free_path_along_best_axis_1e-16_ohm_m2": 7.69, "resistivity_times_mean_free_path_along_worst_axis_1e-16_ohm_m2": 18.9}, "structure": {"cell": {"a": 3.31, "b": 4.424, "c": 7.48}, "sites": [["Mg", "1a", 0, 0, 0], ["Mg", "1b", 0, 0.5, 0.4667], ["Au", "1c", 0.5, 0, 0.3172], ["Ga", "1c", 0.5, 0, 0.6567], ["Ga", "1d", 0.5, 0.5, 0.1438], ["Ga", "1d", 0.5, 0.5, 0.8123]], "relaxed_in": "r²SCAN", "starting_structure": "a calculated one from the Alexandria database"}, "ground_state": {"method": "r²SCAN", "program": "dft", "energy_above_hull_meV_per_atom": 46, "magnetic_order": "none"}, "notes_on_the_results": {"notes": ["The plasma frequency is 9.33 eV along a, 6.58 along b and 5.25 along c, with a root mean square of 7.26. On their own k-mesh, these sums have 0.26 states per eV and atom at the Fermi level.", "The resistivity times λ is 7.69 × 10⁻¹⁶ Ω m² along a, 13.3 along b and 18.9 along c, with a harmonic mean of 11.6."]}, "run_times": {"this_property": ["r²SCAN single point with band energies (6 atoms, 420 k-points, bands at 126 k-points): 15 s on 4 vCPUs (AMD EPYC).", "r²SCAN single point with band energies, 6 runs (6 atoms, 420 k-points): from 9 s (bands at 320 k-points) to 31 s (bands at 2,079 k-points) on 16 vCPUs (AMD EPYC), summing to 88 s.", "BoltzTraP2, band interpolation and Boltzmann transport, 4 runs (6 atoms, 5 bands): from 8 s (126 irreducible k-points) to 28 s (2,079 irreducible k-points) on 4 vCPUs (AMD EPYC), summing to 58 s.", "Together these used 28 vCPU-minutes."]}}